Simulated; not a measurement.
{"property": "core-level binding energies and their shifts (XPS)", "surface": "amorphous Si₃N₄ with 4.3 F and 4.3 NH per nm²", "species": "AlMe2Cl (chlorodimethylaluminium), adsorbed whole. Its Al is bonded to 1 N of the surface. It accepts 1 hydrogen bond.", "structure_from": "r²SCAN+rVV10 in our DFT code relaxed it, after a search with a learned potential. It's the lowest structure found in which the adsorbate stays whole, and its reactions, which may lead lower, weren't searched for. In that functional it lies at -1.32 eV from the clean slab and the free adsorbate.", "series": ["Core levels after adsorption of the methylaluminium chlorides on amorphous Si₃N₄ with 4.3 F and 4.3 NH per nm², changing the number of Cl", "Core levels after adsorption of compounds of Al on amorphous Si₃N₄ with 4.3 F and 4.3 NH per nm², changing the ligands"], "slab": "The slab was cut from a glass that learned NEP potentials quenched from the melt, and that r²SCAN+rVV10 relaxed to zero stress. Its lower part is held, and the cut bonds there are capped with H. The learned PET-MAD-S 1.6 annealed both the glass and the slab's top, and r²SCAN+rVV10 then chose among several forms. Here its cell has 31 Si, 41 N, 24 H, 5 F, Al, 2 C and Cl in all, on 1.16 nm², which makes 0.86 of the added species per nm². This is one patch of 1.2 nm² of one glass, whose sites differ from each other and from other patches'. Its top has tetrahedra that share an edge, which may be unusually reactive. The clean face is metastable, as a rearranged form of a slab of 95 atoms lies about 1.7 eV lower in r²SCAN+rVV10.", "definition": "A binding energy is the energy that takes one electron out of that atom's core shell, with the other electrons relaxed and the nuclei held, as in the main line of an X-ray photoelectron spectrum (XPS). It counts from the clean face's vacuum level, with the substrate's own lines held where they are on the clean face, as spectra are aligned in practice. A measured spectrum counts from the sample's Fermi level, and so lies several eV lower, so it's the distances between the lines here, the substrate's included, that compare with one. A shift is this line less the other, so that a positive one is a higher binding energy. Its initial-state part is the change in the depth of the shell's Kohn–Sham level without a hole, and its final-state part is the rest, which is negative where the hole is better screened. Satellites, multiplets and vibrations are left out.", "method": "Plane-wave PAW DFT in VASP 6.6.1, in r²SCAN, HSE06 and PBEsol, all on that one structure, with a cutoff of 450 eV, real-space projectors, Gaussian smearing of 0.05 eV, the Γ point, and the Coulomb kernel cut off across the vacuum. The PAW files are Si_GW, N_GW, H, F, Al_GW, C and Cl_GW. Each energy is the difference of two self-consistent total energies, with and without the hole (ΔSCF). The hole is spherical and has no spin, and the rest of the core is frozen. The runs have no spin. The electron leaves the slab. Our own classical correction turns the thin slab, with a hole in every cell, into a thick solid with one hole. It treats the hole as a charge in a layered dielectric (after Komsa and Pasquarello, Phys. Rev. Lett. 110, 095505, 2013), whose permittivity is the slab's own answer to a field in r²SCAN. With a hole the bands' fillings are held, with few or no empty bands, so VASP's warnings of too few bands and of their order are expected. The energy is minimised until a step gains under 3 meV, or for at most 16 steps (twice, if those still gain over 30), in PBEsol from the ground state's orbitals, and then in each other functional from the last one's. That aims at the state which grows out of the ground state, though where the hole pulls an empty level down, electrons can drift into it. Charges are Bader's, from critic2, and count the hole's own. They're only a rough guide to a shift, since a hole makes its atom's basin swell, and the border between two atoms of one element moves easily. So a species' gain of Bader electrons overstates what the hole draws from the slab, most of all where its atom is bonded to the surface. A bond here is a distance within about 0.4 Å of the sum of two covalent radii.", "scale": "The calculation gives only differences, so each functional is made to match one measured line of each element, which no shift depends on: Al 2p3/2 at 72.7 eV from the Fermi level in aluminium (as given by Preobrajenski et al., 2021), with HSE06 made to match r²SCAN on AlCl3 gas instead; Cl 2p3/2 at 207.39 eV in HCl gas (as given by Beach, 1985); C 1s at 290.84 eV in CH4 gas (as given by Wang and Chong, 2025); N 1s at 405.52 eV in NH3 gas (as given by Jana and Herbert, 2023); Si 2p3/2 at 107.1 eV in SiH4 gas (our estimate from the 107.3 eV that Ozaki et al., 2016 give for Si 2p, which we take for the doublet's centre). ", "known_errors": "Our lab check was on OH, water and small molecules on oxides, half of them on TiO₂. r²SCAN missed 14 measured shifts between two lines of one element in one sample by 0.30 eV on average, or 11% of their mean size (HSE06 by 0.31 eV and PBEsol by 0.29 eV), and by 1.1 at most, and had the right sign in 14 of the 14 of 0.2 eV or more. It missed 4 distances between lines of unlike elements by 0.34 eV on average, or 0.16% (HSE06 by 0.26 eV and PBEsol by 0.53 eV), and by 0.5 at most. That met our own marks. It had no case like this one, with such a species on this sort of substrate, so these values' errors may be larger. The scale of Al is set in a metallic crystal, and carries over to other materials less well. On such scales r²SCAN's binding energies of gases were off from measurements by -0.1 to +0.1 eV for Sn, -1.2 to -0.3 eV for Ti, -1.1 to -0.3 eV for Cr, +0.3 to +0.4 eV for Fe and +0.2 to +0.9 eV for Co (at most 0.3%), and no other element was tested. A distance between such a line and another element's has that error too, and shifts between like compounds should be surer. On the molecules by which we chose the PAW files, r²SCAN's shifts differed on average from those of all-electron PySCF, whose whole core relaxes, by 0.15 eV for Al (6%; 6 molecules; 0.09 eV in the final-state part alone), 0.09 eV for Cl (3%; 7 molecules; 0.03 eV in the final-state part alone), 0.05 eV for C (1%; 10 molecules; 0.03 eV in the final-state part alone), 0.04 eV for N (1%; 8 molecules; 0.02 eV in the final-state part alone) and 0.18 eV for Si (7%; 6 molecules; 0.11 eV in the final-state part alone). In tests on a few insulators and semiconductors, a line moved by 0.03 eV on average and 0.16 at most with the holes twice as far apart, at the same coverage (21 holes, in PBEsol); by 0.03 eV on average and 0.10 at most with a thicker slab (9 holes, in PBEsol); by 0.01 eV on average and 0.08 at most with a finer k-mesh (15 holes, in PBEsol); by 0.03 eV on average and 0.13 at most with a cutoff of 600 eV and exact projectors (9 holes, in r²SCAN). Between our thin slabs of one compound, the distance of the substrate's own lines from each other varies by up to about 0.4 eV (0.7 in SrTiO₃). No shift of a surface species from a free molecule was checked against measurements, and such a one also has the error of the face's vacuum level. The lines are for this coverage, and include the field of the species in the other cells. In three PBEsol tests outside metals, a quarter of the coverage moved a line by 0.14 to 0.37 eV, or 14 to 27% of the species' change to the vacuum level. A line also depends on its structure: bonds 0.02 Å shorter moved one molecule's Hf 4f by 0.22 eV.", "substrate": {"about": "Its own lines are of a hole on one atom near the clean slab's middle, which is only 5 Å under its outermost atoms, moved by their initial-state shifts to the mean of that element's atoms there.", "binding_energy_eV": {"Si 2p3/2": {"r²SCAN": 107.01, "HSE06": 107.09, "PBEsol": 106.86}, "N 1s": {"r²SCAN": 402.81, "HSE06": 402.91, "PBEsol": 402.93}}, "standard_deviation_of_those_atoms'_levels_in_r²SCAN_eV": {"Si": 0.25, "N": 0.38}, "electronic_permittivity_in_the_slab's_middle_in_r²SCAN": 4.1, "change_of_the_vacuum_level_from_the_clean_face's_in_r²SCAN_eV": 0.95}, "lines": [{"line": "Al 2p3/2", "atom": "Al1", "which_is": "Al in AlMe2Cl, bonded to 2 C and Cl, and to N of the surface", "atoms_like_it_with_itself": 1, "bond_lengths_ang": {"C": [1.95, 1.96], "Cl": [2.18], "surface N": [2.03]}, "height_over_the_clean_face's_outermost_heavy_atom_ang": 1.1, "binding_energy_eV": {"r²SCAN": 77.79, "HSE06": 77.74, "PBEsol": 77.67}, "shifts": [{"from": "free AlMe2Cl's Al bonded to 2 C and Cl", "eV": {"r²SCAN": -2.67, "HSE06": -2.7, "PBEsol": -2.7}, "initial-state_part_in_r²SCAN_eV": -1.46, "final-state_part_in_r²SCAN_eV": -1.21}], "in_r²SCAN": {"bader_charge_without_and_with_the_hole_e": [2.32, 2.43], "species'_gain_of_bader_electrons_with_the_hole": 0.18, "correction_for_the_hole's_images_already_included_eV": 2.76}}, {"line": "Cl 2p3/2", "atom": "Cl2", "which_is": "Cl in AlMe2Cl, bonded to Al", "atoms_like_it_with_itself": 1, "bond_lengths_ang": {"Al": [2.18]}, "hydrogen_bonds": ["accepted from N, 2.20 Å from the H"], "height_over_the_clean_face's_outermost_heavy_atom_ang": 0.8, "binding_energy_eV": {"r²SCAN": 203.29, "HSE06": 203.25, "PBEsol": 203.3}, "shifts": [{"from": "free AlMe2Cl's Cl bonded to Al", "eV": {"r²SCAN": -2.06, "HSE06": -2.08, "PBEsol": -2.07}, "initial-state_part_in_r²SCAN_eV": -0.91, "final-state_part_in_r²SCAN_eV": -1.15}], "in_r²SCAN": {"bader_charge_without_and_with_the_hole_e": [-0.82, 0.0], "species'_gain_of_bader_electrons_with_the_hole": 0.1, "correction_for_the_hole's_images_already_included_eV": 2.71}}, {"line": "C 1s", "atom": "C3", "which_is": "C in AlMe2Cl, bonded to 3 H and Al", "atoms_like_it_with_itself": 2, "bond_lengths_ang": {"H": [1.09, 1.09, 1.1], "Al": [1.95]}, "height_over_the_clean_face's_outermost_heavy_atom_ang": 2.1, "binding_energy_eV": {"r²SCAN": 287.7, "HSE06": 287.74, "PBEsol": 287.8}, "shifts": [{"from": "free AlMe2Cl's C bonded to 3 H and Al", "eV": {"r²SCAN": -2.2, "HSE06": -2.2, "PBEsol": -2.2}, "initial-state_part_in_r²SCAN_eV": -1.32, "final-state_part_in_r²SCAN_eV": -0.88}], "in_r²SCAN": {"bader_charge_without_and_with_the_hole_e": [-0.72, -1.36], "species'_gain_of_bader_electrons_with_the_hole": 0.07, "range_of_the_like_atoms'_initial-state_shifts_from_this_one_eV": [0.0, 0.16], "correction_for_the_hole's_images_already_included_eV": 2.91}}, {"line": "N 1s", "atom": "N4", "which_is": "surface N bonded to H and 2 Si, and to Al of the species", "atoms_like_it_with_itself": 1, "bond_lengths_ang": {"H": [1.02], "Si": [1.79, 1.81], "species Al": [2.03]}, "height_over_the_clean_face's_outermost_heavy_atom_ang": -0.8, "binding_energy_eV": {"r²SCAN": 403.7, "HSE06": 403.79, "PBEsol": 403.73}, "shifts": [{"from": "the substrate's own line", "eV": {"r²SCAN": 0.89, "HSE06": 0.88, "PBEsol": 0.8}, "initial-state_part_in_r²SCAN_eV": 0.63, "final-state_part_in_r²SCAN_eV": 0.26}], "in_r²SCAN": {"bader_charge_without_and_with_the_hole_e": [-2.03, -1.63], "correction_for_the_hole's_images_already_included_eV": 2.44}}], "agreement_of_the_functionals": {"shifts_whose_sign_they_agree_on": 4, "shifts_whose_sign_they_disagree_on": 0, "their_mean_span": "0.04 eV, or 2% of the shifts' mean size"}, "clean_face's_top_atoms'_binding_energies_in_r²SCAN_eV": ["N bonded to H and 2 Si, 1.8 Å deep: 403.38", "N bonded to 3 Si, 3.1 Å deep: 402.11", "N bonded to 3 Si, 2.1 Å deep: 403.18"], "structure": {"about": "In Å, with z along the outward normal. The atoms with lines are numbered, and the rest of the species and the slab's nearest atoms follow.", "cell_ang": [[10.728, 0.0, 0.0], [0.593, 10.854, 0.0], [0.0, 0.0, 22.0]], "atoms": ["Al1 0.00 0.00 0.00", "Cl2 -1.29 1.74 -0.29", "C3 1.63 0.42 0.98", "N4 0.67 -0.46 -1.87", "C -1.05 -1.63 0.33", "H -1.93 -1.70 -0.32", "H -1.43 -1.66 1.36", "H -0.47 -2.54 0.19", "H 2.37 -0.39 0.92", "H 1.45 0.60 2.04", "H 2.12 1.32 0.59", "H 0.94 -1.41 -1.62", "Si 1.89 0.31 -2.93", "Si -0.36 -0.51 -3.36", "H -2.69 1.92 -1.98", "N 0.67 0.66 -4.08", "F -3.98 -1.49 -1.95", "N 0.12 -2.00 -4.05", "N 2.76 -1.06 -3.64", "H -2.31 -3.61 -2.41", "F 1.16 3.66 -1.10", "N 2.64 1.80 -2.45", "N -2.02 -0.20 -3.39", "F 1.15 -4.08 -2.01", "Si -3.07 -1.54 -3.25", "N -3.09 2.14 -2.89", "N -2.28 -3.03 -3.24", "Si 1.71 -1.99 -4.68", "F -2.02 -5.98 -2.04"]}, "run_times": ["the ground state of a slab in VASP, in PBEsol and then r²SCAN and then HSE06, with its answer to a field (105 atoms): 948 s on 16 vCPUs (Intel Xeon).", "a core hole of a slab in VASP, in PBEsol and then r²SCAN and then HSE06, 4 runs (105 atoms): 291 to 587 s each on 16 vCPUs (AMD EPYC, Intel Xeon)."]}